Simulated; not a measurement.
{"formula": "AlAsS3", "space_group": "C2/m", "property": "spin–orbit splittings at the band edges", "method": {"name": "r²SCAN with spin–orbit coupling", "program": "dft", "known_error": "In our tests on 11 semiconductors with no atom heavier than tellurium, r²SCAN's split-off energies were typically 5% under the measured ones (in Carrier and Wei, arXiv:cond-mat/0403409), while its gaps are usually too narrow, and its spin splittings have had only one test against measurement (Sakano et al., arXiv:1205.3005)."}, "notes": ["The bands, and so the gap, were made self-consistent with spin–orbit coupling, with no atom moved.", "The crystal has an inversion, which with time reversal keeps every level twofold, so no band's spins are split.", "Coordinates of k are in the reciprocal axes of the conventional cell.", "The remaining notes are on the crystal's structure and ground state.", "The gap in r²SCAN+rVV10 is typically 20 to 30% too narrow, by our tests."], "caution": "The crystal's structure or ground state is in some doubt; see the notes after the results.", "values": {"r²SCAN_gap_without_the_coupling_eV": 1.66, "r²SCAN_gap_with_the_coupling_eV": 1.66, "valence_top_at": "zone-boundary point k = (1, 0, −0.5)", "conduction_bottom_at": "zone-boundary point k = (1, 0, −0.5)", "valence_spin_splitting_meV": 0, "valence_spin_splitting_coefficient_α_eV_Å": 0, "conduction_spin_splitting_meV": 0, "conduction_spin_splitting_coefficient_α_eV_Å": 0}, "structure": {"cell": {"a": 16.665, "b": 3.334, "c": 9.587, "beta": 119.71}, "sites": [["Al", "4i", 0.163, 0, 0.4068], ["As", "4i", 0.4462, 0, 0.2513], ["S", "4i", 0.136, 0, 0.922], ["S", "4i", 0.2969, 0, 0.3947], ["S", "4i", 0.4272, 0, 0.7863]], "relaxed_in": "r²SCAN+rVV10", "starting_structure": "a calculated one from the Alexandria database"}, "ground_state": {"method": "r²SCAN+rVV10", "program": "dft", "energy_above_hull_meV_per_atom": 91, "magnetic_order": "none"}, "notes_on_the_results": {"notes": ["Without the coupling, neither edge is a threefold level that lies clear of the other bands, so no split-off energy is given.", "The remaining notes are on the crystal's structure and ground state.", "The crystal's relaxation moved far from the starting structure.", "Another structure of this formula, one from Alexandria in space group C2/m too but with its atoms arranged differently, lies 41 meV per atom below the crystal."]}, "run_times": {"this_property": ["r²SCAN single point, 2 runs (10 atoms): 6 s (40 k-points) and 15 s (192 k-points) on 4 vCPUs (AMD EPYC).", "r²SCAN single point with band energies, 2 runs (10 atoms, 40 k-points): 8 s (bands at 20 k-points) and 14 s (bands at 88 k-points) on 4 vCPUs (AMD EPYC).", "r²SCAN+SOC single point with band energies (10 atoms, 40 k-points, with a search for the band edges over many further k-points): 11 s on 16 vCPUs (AMD EPYC).", "Together these used 5.8 vCPU-minutes."]}}